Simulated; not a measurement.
{"formula": "EuGeBr4", "space_group": "C2", "property": "Bader charges", "method": {"name": "r²SCAN+rVV10, with Bader's analysis of the density", "program": "our DFT code", "known_error": "In our tests on over 100 crystals, our DFT code's and VASP's mean charges of an element differed by 0.01 e in the median, and by about 0.3 e at most, in perchlorates, where our DFT code's match a calculation with all the electrons."}, "notes": ["Sites are numbered by element in the order of the structure's list, and are given only where an element's atoms differ by 0.05 e or more.", "A Bader charge is not an oxidation state: in a salt it's usually smaller, and in an alloy it also counts how the atoms share the space.", "Our own script averages the atoms' charges, and gives any maximum of the density on a bond between two like atoms of a non-metal or metalloid to those atoms.", "The remaining notes are on the crystal's structure and ground state.", "r²SCAN can make the volume of a compound of divalent Eu 5% too small.", "Going by its formulas, the lowest mixture of competing phases holds more trivalent Eu than the crystal does. r²SCAN binds that ion too weakly, and so puts the crystal too low against that mixture, by up to about 50 meV per atom.", "r²SCAN puts europium's filled 4f states too high, so the real gap may be much wider than r²SCAN's.", "r²SCAN+rVV10 can choose the wrong magnetic order, or give one to a crystal that really has none."], "caution": "The crystal's structure or ground state is in some doubt; see the notes after the results.", "structure": {"cell": {"a": 14.256, "b": 4.373, "c": 7.292, "beta": 119.72}, "sites": [["Eu", "2a", 0, 0, 0], ["Ge", "2b", 0, 0.5412, 0.5], ["Br", "4c", 0.1276, 0.5023, 0.9445], ["Br", "4c", 0.1288, 0.9344, 0.4758]], "relaxed_in": "r²SCAN+rVV10", "starting_structure": "a calculated one from the Alexandria database"}, "values": {"mean_charges_e": {"Eu": 1.53, "Ge": 0.99, "Br": -0.63}, "charges_of_unlike_sites_e": {"Br1": -0.67, "Br2": -0.59}, "mean_basin_volumes_Å3": {"Eu": 21.3, "Ge": 19.1, "Br": 38.9}}, "ground_state": {"method": "r²SCAN+rVV10", "program": "our DFT code", "energy_above_hull_meV_per_atom": 48, "magnetic_order": "ferromagnetic", "kind_of_order_is_decided_in_this_method": false}, "notes_on_the_results": {"notes": ["The remaining notes are on the crystal's structure and ground state.", "The magnetic order is undecided, since the lowest states are too close to rank with confidence."]}, "run_times": {"this_property": ["Our DFT code, r²SCAN+rVV10 single point with Bader charges (6 atoms, 200 k-points, spin-polarised): 32 s on 16 vCPUs (Intel Xeon)."]}}